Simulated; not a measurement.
{"formula": "CdZnS2", "space_group": "Pmn2_1", "property": "dielectric response", "method": {"name": "r²SCAN perturbation theory, at 0 K", "program": "dft", "known_error": "In our tests against measurements, in r²SCAN, electronic permittivities of main-group and closed-shell compounds were typically 4% too high (65 crystals), and static ones under 20 were 4% off (85, mostly measured at room temperature)."}, "notes": ["The indices and the reflectance, at normal incidence, hold well below the gap and above the vibrations, and the polarisability is by Clausius and Mossotti's relation. A single permittivity is a mean over directions, and the single index and the reflectance follow from the mean electronic permittivity. The principal indices are listed lowest first, and the birefringence is their spread.", "Tensors have x along a and y in the plane of a and b, and a Born tensor is that of the atom at its site's listed position, with a row for each direction of the field. An element's sites are numbered in the structure's order.", "The listed frequencies are harmonic, at Γ and transverse, with each degenerate set given once. Stability away from Γ wasn't calculated.", "The static permittivity is for a cell that keeps its shape, so it leaves out any part from a piezoelectric strain.", "The remaining notes are on the crystal's structure and ground state.", "The gap in r²SCAN is typically 20 to 30% too narrow, by our tests."], "caution": "Some of these results are doubtful; see the notes after them.", "structure": {"cell": {"a": 3.956, "b": 6.984, "c": 6.455}, "sites": [["Cd", "2a", 0, 0.0945, 0], ["Zn", "2a", 0, 0.4223, 0.4976], ["S", "2a", 0, 0.1053, 0.608], ["S", "2a", 0, 0.4367, 0.1322]], "relaxed_in": "r²SCAN", "starting_structure": "a calculated one from the Alexandria database"}, "values": {"static_permittivity": 8.89, "electronic_permittivity": 5.44, "ionic_permittivity": 3.45, "refractive_index": 2.33, "principal_refractive_indices": [2.316, 2.334, 2.347], "birefringence": 0.03, "reflectance_below_the_gap": 0.16, "electronic_polarisability_Å3_per_formula_unit": 12.7, "static_permittivity_tensor": [[8.81, 0, 0], [0, 8.63, 0], [0, 0, 9.24]], "electronic_permittivity_tensor": [[5.37, 0, 0], [0, 5.51, 0], [0, 0, 5.45]], "born_charges_e": [{"site": "Cd", "mean": 2.14, "tensor": [[2.04, 0, 0], [0, 2.18, 0], [0, -0.09, 2.19]]}, {"site": "Zn", "mean": 2.04, "tensor": [[2.04, 0, 0], [0, 2.0, -0.01], [0, -0.1, 2.08]]}, {"site": "S1", "mean": -2.09, "tensor": [[-1.97, 0, 0], [0, -2.23, 0.05], [0, -0.01, -2.09]]}, {"site": "S2", "mean": -2.08, "tensor": [[-2.11, 0, 0], [0, -1.95, 0.05], [0, 0.01, -2.19]]}], "infrared_active_frequencies_cm-1": [53, 54, 80, 85, 157, 159, 178, 241, 243, 255, 259, 260, 275, 287, 316, 317, 322], "permittivity_that_each_adds": [0.03, 0.0, 0.03, 0.0, 0.01, 0.01, 0.0, 1.16, 1.1, 0.98, 0.02, 0.02, 0.05, 0.0, 0.0, 0.01, 0.05], "other_optical_frequencies_cm-1": [45, 81, 252, 278], "highest_polar_longitudinal_frequency_cm-1": 337}, "ground_state": {"method": "r²SCAN", "program": "dft", "energy_above_hull_meV_per_atom": 21, "magnetic_order": "none"}, "notes_on_the_results": {"notes": ["The k-mesh may be coarse for the vibrations. It wasn't refined further, since a small error in their forces would change the static permittivity by under 4%.", "Of the 3.45 that the ions add to the mean permittivity, 1.16 comes from the vibration at 241 cm⁻¹ (kinetic energy 74% S, 13% Zn and 13% Cd), 1.10 from that at 243 cm⁻¹ (73% S, 16% Zn and 11% Cd) and 0.98 from that at 255 cm⁻¹ (73% S and 18% Zn). The polar vibrations' mean frequency, weighted by what each adds and taken over inverse squares, is 247 cm⁻¹. That leaves out those under 241 cm⁻¹, which together add only 0.08.", "The lowest optical vibration's kinetic energy is 80% Cd and 16% S, and the highest one's 94% S.", "The remaining notes are on the crystal's structure and ground state.", "Another structure of this formula, one built by analogy in space group I-42d, lies 13 meV per atom below the crystal."]}, "run_times": {"this_property": ["r²SCAN DFPT Γ-point phonons, permittivity and Born charges with their ground state (8 atoms, 90 k-points, further k-points of its own for the field's response): 23 s on 16 vCPUs (AMD EPYC)."]}}